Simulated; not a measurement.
{"formula": "Pd12AgBi3", "space_group": "P4/mmm", "property": "Bader charges", "method": {"name": "r²SCAN, with Bader's analysis of the density", "program": "our DFT code", "known_error": "In our tests on over 100 crystals, our DFT code's and VASP's mean charges of an element differed by 0.01 e in the median, and by about 0.3 e at most, in perchlorates, where our DFT code's match a calculation with all the electrons."}, "notes": ["Sites are numbered by element in the order of the structure's list, and are given only where an element's atoms differ by 0.05 e or more.", "A Bader charge is not an oxidation state: in a salt it's usually smaller, and in an alloy it also counts how the atoms share the space.", "Our own script averages the atoms' charges, and gives any maximum of the density on a bond between two like atoms of a non-metal or metalloid to those atoms.", "Electrons between the atoms, as in an electride, count as an atom's unless the density has a maximum there.", "The values leave out spin–orbit coupling."], "values": {"mean_charges_e": {"Pd": -0.19, "Ag": 0.11, "Bi": 0.71}, "charges_of_unlike_sites_e": {"Pd1": -0.09, "Pd2": -0.23, "Pd3": -0.22, "Pd4": -0.17, "Pd5": -0.2}, "mean_basin_volumes_Å3": {"Pd": 16.5, "Ag": 15.5, "Bi": 18.5}}, "structure": {"cell": {"a": 4.068, "c": 16.233}, "sites": [["Pd", "1a", 0, 0, 0], ["Pd", "1b", 0, 0, 0.5], ["Pd", "2g", 0, 0, 0.2524], ["Pd", "4i", 0, 0.5, 0.1196], ["Pd", "4i", 0, 0.5, 0.3741], ["Ag", "1c", 0.5, 0.5, 0], ["Bi", "1d", 0.5, 0.5, 0.5], ["Bi", "2h", 0.5, 0.5, 0.2367]], "relaxed_in": "r²SCAN", "starting_structure": "a calculated one from the Alexandria database"}, "ground_state": {"method": "r²SCAN", "program": "our DFT code", "energy_above_hull_meV_per_atom": 2, "magnetic_order": "none"}, "run_times": {"this_property": ["Our DFT code, r²SCAN single point with Bader charges (16 atoms, 768 k-points): 15 s on 16 vCPUs (AMD EPYC)."]}}